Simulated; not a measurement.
{"material": "amorphous In₅Se₅₅Te₄₀", "family": "selector and phase-change alloys", "design": {"base": "Se", "second": "In", "second_percent": 5, "third": "Te", "third_percent": 40, "fourth": null, "fourth_percent": 0}, "nominal_atomic_percent": {"In": 5.0, "Se": 55.0, "Te": 40.0}, "method": "One cell of this glass. A learned potential (a NEP) made a melt of about 100 atoms at 1400 K. The DFT code then cooled it on r²SCAN+rVV10's own forces, from 1200 to 300 K at 14 K/ps under 0.3 GPa, at Γ, with large-core PAW datasets, a cutoff of 300 eV, a smearing of 0.15 eV, steps of 10 fs and a loose convergence of the electrons. It then relaxed the atoms and the volume at 0 K, with its usual datasets. One cell's values scatter about the glass's. The load was chosen to bring six trial glasses near their measured densities when a learned potential cooled them. So fast a quench leaves more disorder than a real glass has, and the composition may really crystallise or unmix. The DFT code calculated the cells in r²SCAN+rVV10 at Γ, without spin. A cell counts as relaxed if no force is over 0.15 eV/Å. A learned potential proposes how the ions follow a strain or a field, and directions in which it slides are pinned. That can leave one cell's modulus a fifth too high. The moduli are Voigt's averages, an upper bound. Neighbours are counted within 0.4 Å of the sum of their covalent radii but not across four-membered rings, and their means are over the atoms. The mean bond length averages each kind of bond's median. The formation energy is from the elements' crystals, in the same build and at the same cutoff but on their own k-meshes, with no correction. The electrons' responses are plain r²SCAN's. ε∞ and the Born charges are by perturbation theory, on a shifted 2×2×2 mesh. The spectrum is the DFT code's, of independent electrons on a 2×2×2 mesh, with the empty bands raised by HSE06's shift. Tauc's line is fitted where α is 100,000 to 400,000 per cm. The index is at 1550 nm, from that spectrum alone. The index leaves out the defects' absorption, below the Tauc gap or under 0.25 eV in r²SCAN. From that cut up to the foot of the range of Tauc's fit, or to 0.2 eV above the cut if that is higher, ε₂ is capped by a curve of Tauc's form, (1 − cut/E)², which is scaled to meet the spectrum there, so that ε₂ falls to zero with no step. That shape is a choice. The cut, and the share of ε₂ that the cap keeps, are the whole glass's. A nearly gapless cell's index can be a fifth from the others'. The gap between a cell's HSE06 levels is left out where its gap at Γ in r²SCAN+rVV10 is under 0.25 eV, as such a cell may have a lower state with spin.", "check_against_measurements": "None of these values has been checked against measurements.", "atoms_in_the_cell": {"In": 4, "Se": 55, "Te": 40}, "density_g_per_cm3": 5.033, "youngs_modulus_gpa": null, "mean_coordination": 2.121, "mean_bond_length_angstrom": 2.566, "formation_energy_ev_per_atom": 0.027, "refractive_index": 3.329, "tauc_gap_ev": 0.993, "bulk_modulus_gpa": null, "shear_modulus_gpa": null, "hse06_gap_between_levels_at_gamma_ev": null, "failures": ["It gave no response to a field. Its gap in r²SCAN is under 0.25 eV, at Γ or on a 2×2×2 mesh, which is too narrow for a response to a field."], "structure_relaxed_by_dft": {"cubic_cell_side_angstrom": 14.841, "positions_angstrom": {"In": [[12.458, 5.584, 7.408], [7.586, 0.75, 4.387], [12.05, 8.838, 5.28], [4.531, 9.264, 6.294]], "Se": [[13.014, 13.1, 3.669], [4.277, 3.475, 1.161], [13.759, 3.749, 8.666], [4.46, 9.181, 10.872], [4.207, 0.609, 5.997], [12.254, 7.161, 13.095], [1.197, 8.568, 14.522], [7.321, 11.983, 11.747], [6.242, 10.74, 7.703], [3.965, 13.341, 14.194], [7.171, 7.175, 8.975], [8.078, 0.439, 1.839], [7.734, 4.865, 6.739], [9.265, 9.328, 13.779], [11.787, 4.523, 5.131], [12.39, 14.503, 9.932], [9.928, 7.23, 5.157], [3.171, 4.926, 14.497], [9.756, 1.838, 5.388], [6.534, 4.138, 12.471], [10.346, 14.727, 2.129], [6.787, 10.701, 1.591], [4.049, 10.108, 3.826], [0.827, 10.193, 11.278], [13.053, 9.359, 2.881], [14.551, 3.116, 12.234], [13.145, 1.894, 0.588], [9.868, 3.477, 14.774], [5.344, 2.078, 4.499], [5.114, 4.816, 9.739], [1.083, 10.67, 5.429], [11.692, 10.107, 11.05], [13.954, 7.585, 6.549], [13.106, 10.92, 14.541], [2.819, 13.359, 8.148], [5.279, 6.822, 5.881], [11.376, 7.076, 9.345], [8.545, 1.435, 11.248], [14.57, 0.439, 10.079], [4.574, 13.636, 1.648], [10.012, 12.534, 14.414], [8.23, 8.857, 5.35], [7.479, 13.389, 5.724], [5.794, 8.872, 2.836], [0.155, 8.03, 10.951], [0.984, 12.071, 1.128], [4.282, 10.529, 12.815], [13.225, 14.345, 0.125], [11.426, 11.01, 6.541], [13.598, 1.084, 6.487], [1.085, 6.815, 12.982], [9.4, 4.846, 10.043], [2.016, 5.073, 7.386], [0.715, 3.671, 4.948], [9.559, 3.841, 7.848]], "Te": [[13.289, 4.991, 10.884], [2.008, 9.353, 7.464], [13.023, 9.012, 8.787], [10.642, 2.932, 11.172], [9.483, 4.662, 2.228], [11.378, 0.36, 7.532], [13.422, 11.535, 12.193], [3.05, 5.894, 5.11], [3.111, 6.484, 9.123], [9.182, 9.976, 1.443], [9.72, 6.884, 13.311], [8.295, 9.333, 7.887], [0.551, 12.991, 9.19], [10.679, 12.402, 4.504], [11.526, 6.877, 2.157], [4.985, 13.141, 5.202], [0.741, 2.572, 0.931], [14.316, 13.57, 5.828], [7.677, 13.359, 13.914], [6.933, 8.378, 11.173], [9.212, 12.613, 10.136], [5.723, 3.544, 7.627], [11.446, 14.301, 13.115], [8.309, 0.145, 9.017], [5.12, 6.115, 13.285], [5.342, 5.123, 2.788], [13.119, 5.767, 0.267], [1.97, 3.331, 11.02], [0.767, 9.203, 3.364], [2.313, 13.394, 2.854], [1.405, 13.812, 14.095], [3.698, 9.0, 14.781], [11.362, 1.867, 3.382], [4.539, 13.098, 10.05], [3.19, 1.447, 12.668], [5.119, 0.812, 10.78], [7.48, 2.748, 14.419], [1.257, 1.557, 3.39], [13.844, 5.137, 3.756], [7.372, 6.186, 1.211]]}}, "notes_on_the_results": {"why_null": "Values of hse06_gap_between_levels_at_gamma_ev that aren't known to be sound are left out. Values of youngs_modulus_gpa, bulk_modulus_gpa and shear_modulus_gpa that aren't known to be sound are left out."}, "run_times": ["melt and quench on a learned NEP in LAMMPS, and an anneal on PET-MAD-S 1.6, of which only 4 hot melts are used here, 6 runs (99 to 101 atoms): 825 to 1,282 s each on 4 vCPUs (AMD EPYC).", "r²SCAN+rVV10 dynamics in the DFT code, for one of a quench's four stages, 16 runs (99 to 101 atoms): 184 to 269 s each on one H100.", "r²SCAN+rVV10 relaxation, 4 runs (99 to 101 atoms): 126 to 259 s each on 8 vCPUs (AMD EPYC).", "r²SCAN optical spectrum and HSE06 levels in the DFT code, 4 runs (99 to 101 atoms): 155 to 261 s each on 16 vCPUs (AMD EPYC).", "r²SCAN+rVV10 elastic constants in the DFT code, with the ions' moves proposed by the learned potential PET-MAD-S 1.6, 4 runs (99 to 101 atoms): 365 to 943 s each on 16 vCPUs (Intel Xeon).", "r²SCAN response to a field in the DFT code, 2 runs (101 atoms): 22 to 32 s each on one H100.", "r²SCAN+rVV10 force constants in the DFT code, along moves proposed by the learned potential PET-MAD-S 1.6, 2 runs (101 atoms): 170 to 185 s each on 16 vCPUs (AMD EPYC, Intel Xeon)."]}